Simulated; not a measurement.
{"formula": "Sr2PdAu4Ge3", "space_group": "P-4m2", "property": "Mössbauer parameters", "of": {"nucleus": "197Au"}, "method": {"name": "r²SCAN", "program": "dft", "known_error": "Those of linear gold(I) were 11 to 38% too small, and those of square-planar gold(III) up to 1.9 mm/s off, most of all where the measured one is near zero."}, "notes": ["Spin–orbit coupling is left out, which can move the gradients at and beside Au. In our tests it moved some heavy elements' by next to nothing, and Bi's in Bi₂Se₃ by over half.", "Where the asymmetry is near 1, the signs and Vzz's axis say little.", "The line was fitted to shifts from −1.47 to +2.45 mm/s, so one outside that range may be further off."], "caution": "Some of these results are doubtful; see the notes after them.", "values": {"sites": {"Au1": {"isomer_shift_mm_per_s": null, "quadrupole_splitting_mm_per_s": -0.08, "Vzz_1e21_V_per_m2": -0.73, "asymmetry": 0, "Vzz_axis": "along c"}, "Au2": {"isomer_shift_mm_per_s": null, "quadrupole_splitting_mm_per_s": -0.13, "Vzz_1e21_V_per_m2": -1.2, "asymmetry": 0, "Vzz_axis": "along c"}, "Au3": {"isomer_shift_mm_per_s": null, "quadrupole_splitting_mm_per_s": -1.08, "Vzz_1e21_V_per_m2": -8.91, "asymmetry": 0.94, "Vzz_axis": "along c (towards a neighbouring Ge)"}}}, "structure": {"cell": {"a": 4.461, "c": 10.756}, "sites": [["Sr", "2g", 0, 0.5, 0.2461], ["Pd", "1a", 0, 0, 0], ["Au", "1c", 0.5, 0.5, 0.5], ["Au", "1d", 0, 0, 0.5], ["Au", "2g", 0, 0.5, 0.861], ["Ge", "1b", 0.5, 0.5, 0], ["Ge", "2g", 0, 0.5, 0.6284]], "relaxed_in": "r²SCAN", "starting_structure": "a calculated one from the Alexandria database"}, "ground_state": {"method": "r²SCAN", "program": "dft", "energy_above_hull_meV_per_atom": 79, "magnetic_order": "none"}, "notes_on_the_results": {"notes": ["The parameters are for atoms at rest. Velocities are for the γ ray of 77.3 keV. The splitting has the sign of eQVzz, for the ground level's tabulated quadrupole moment Q of +547 mb (Stone, IAEA, INDC(NDS)-0833, 2021). A site's number counts its element's sites in the structure's order.", "At Au1 the isomer shift comes out as +2.35 mm/s.", "At Au1, a coarser mesh of k-points changes the quadrupole splitting by 0.02 mm/s.", "At Au2 the isomer shift comes out as +2.33 mm/s.", "At Au3 the isomer shift comes out as +3.95 mm/s.", "By Löwdin's projections in the DFT code, Au1's d orbitals hold 9.61 electrons, and dxy + dx²−y² − (dxz + dyz)/2 − dz² is +0.01, with z along the axis of Vzz; Au2's d orbitals hold 9.60 electrons, and dxy + dx²−y² − (dxz + dyz)/2 − dz² is +0.02, with z along the axis of Vzz; Au3's d orbitals hold 9.60 electrons, and dxy + dx²−y² − (dxz + dyz)/2 − dz² is +0.04, with z along the axis of Vzz. These counts move charge from anions to cations, so they compare only between sites with like neighbours, and to about 0.03 electron. A positive imbalance makes Vzz more positive, but uneven p orbitals, which aren't counted, often outweigh it.", "The isomer shift is against a source in Pt, from the density at the nucleus by a straight line that is fitted to the measured shifts of 12 sites. It misses those by nearly a fifth of their range, so the shift isn't given as a value."]}, "run_times": {"this_property": ["r²SCAN single point with electric field gradients (10 atoms, 1,960 k-points): 3.9 min on 4 vCPUs (Intel Xeon).", "r²SCAN single point with electric field gradients on a coarser k-mesh as a check (10 atoms, 864 k-points): 2.0 min on 4 vCPUs (Intel Xeon).", "r²SCAN single point (10 atoms, 384 k-points): 59 s on 4 vCPUs (Intel Xeon).", "Together these used 28 vCPU-minutes."]}}